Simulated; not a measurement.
{"material": "amorphous SiO₂/largely crystalline HfO₂ with an oxide layer of 75% Ge and 25% Gd", "family": "dipole layers between amorphous silica and largely crystalline hafnia", "design": {"dopant": "Gd", "codopant": "Ge", "share": 75}, "added_cations_1e14_per_cm2": {"Gd": 1.81, "Ge": 5.44}, "method": "Learned potentials made this structure. NEP89 quenched the two films, and PET-MAD relaxed them, and then, with every mass set to 25 u, melted the middle of the stack at 5000 K, held it at 3200 K for 4.5 ps, cooled it to 1400 K in 9 ps and then to 100 K, and relaxed it. r²SCAN in VASP at 420 eV (PAW, Γ point, dipole correction) then relaxed it for up to 12 steps, towards 0.12 eV/Å. Atoms tagged 0 stayed where the potentials put them, and those tagged 2 moved as one body. A threshold shift is the vacuum step of a blank, which is the same stack with a layer of HfO₂, less this stack's. The learned potential is poor for open 4f shells, so it melted Y in place of Gd, and only the DFT relaxation tells the two apart. There Gd is trivalent, with its 4f electrons held in the core, so their levels are left out of the gap. Our DFT code has no PAW file of Eu, Gd or Yb with 4f in the core, so VASP calculated these cells. The undoped ones are our DFT code's.", "check_against_measurements": "This method missed its check: for six elements, differences between mean shifts were 0.32 V off, where 0.25 was allowed and predicting no change gives 0.44. That supports a large change's direction, and not its size. The other quantities are unchecked. Measured with Gd alone, in other stacks: about −0.35 V from a cap of unknown dose, though +0.11 V without the gate's silicon overlayer (Caraveo-Frescas et al., Applied Physics Letters, 2012). No measured shift was compared for Ge.", "limits": "There is no silicon channel, gate metal or fixed charge, and the layer was put at the interface by hand. The potentials have no explicit long-range electrostatics. PET-MAD's energies favour large dipoles more than r²SCAN's do, so it probably exaggerates differences between layers. The slab's free faces can set its gap. The melt's height is fixed by an assumed volume for each oxide, which the added thickness mostly repeats.", "note": "This is one small glass. Its step scatters from glass to glass by 0.6 to 1.2 V, depending on the layer, so only the mean of many is a prediction. A state's shares are of its weight inside VASP's PAW spheres, and another division would give other shares.", "zero_of_the_shifts": "The blank only adds HfO₂ to HfO₂, which should shift nothing, yet its vacuum step lies 0.26 ± 0.05 V from that of the stack with no layer, for an unknown cause. So the zero of these shifts is unsure by about that much, and those from the blank were mostly more negative than the measured ones. This layer's mean shift is negative from the blank and positive from the stack with no layer, so the calculation doesn't show which way it moves a threshold.", "threshold_shift_of_all_cells_V": {"mean": -0.176, "standard_error": 0.08, "cells": 125, "mean_from_the_stack_with_no_layer": 0.092}, "r2SCAN": {"vacuum_step_hafnia_less_silica_eV": -0.316, "slab_gap_eV": 3.551, "highest_filled_state_shares": {"Si": 0.0, "O": 0.93, "Hf": 0.07, "Gd": 0.0, "Ge": 0.0}, "lowest_empty_state_shares": {"Si": 0.09, "O": 0.44, "Hf": 0.09, "Gd": 0.13, "Ge": 0.26}, "threshold_shift_V": -1.289, "largest_force_left_eV_per_angstrom": 0.078, "dopants": {"Gd": {"effective_coordination_number": 4.69, "oxygen_bond_angstrom": 2.267, "share_of_its_oxygens_on_Si": 0.73, "share_of_its_oxygens_on_Hf": 0.0}, "Ge": {"effective_coordination_number": 4.04, "oxygen_bond_angstrom": 1.768, "share_of_its_oxygens_on_Si": 0.38, "share_of_its_oxygens_on_Hf": 0.48}}, "Si_O_Si_bridges": 40, "oxygens_on_one_Si": 15, "O_O_bonds": 0}, "structure_from_the_learned_potentials": {"cell_angstrom": [10.5, 10.5, 29.0], "elements": "Si Si O O Si O O Si O Si Si Si O O O O Si Si O O O O Si O O O O O Si O Si O O O O O Si O Si O Si O O O O O O O O O Si O Si Si Si Si O Si O O O O O Si Si O O O O O O Si O Hf O Hf O O O O O O O O O Hf O Hf Hf O O O O O O Hf Hf O Hf Hf O O O O O O Hf Hf O Hf Hf Hf O O Hf O Hf O O Hf O Hf O O Hf Hf O Hf O O O O O O Hf O O O O Hf O Hf O O O O Gd O Ge O O Gd Ge O O O O O Ge O Ge O O Ge O O Ge", "tags": "01100001000110100010110101011010010101101011100000010111000111101101010122212111112121121221121211112112222111212221222222221211222111221122111111111111111111111111111", "positions_angstrom": [[4.136, 7.156, 6.239], [7.797, 9.407, 12.392], [7.428, 2.316, 10.874], [8.192, 3.64, 8.557], [0.783, 10.255, 5.891], [3.46, 0.611, 8.923], [5.888, 6.121, 8.458], [5.466, 7.321, 11.863], [10.328, 5.417, 7.836], [1.398, 2.364, 6.384], [1.23, 7.497, 5.81], [7.909, 5.662, 12.036], [8.341, 9.336, 10.847], [1.045, 3.868, 5.96], [4.184, 2.584, 10.419], [9.166, 0.664, 8.756], [3.33, 0.616, 7.316], [4.938, 7.411, 8.854], [6.351, 5.984, 11.718], [4.761, 0.127, 6.776], [6.459, 8.472, 12.42], [2.327, 7.345, 18.371], [5.347, 4.935, 7.436], [3.206, 0.215, 11.435], [4.253, 4.158, 8.345], [8.79, 6.947, 11.652], [7.31, 9.97, 6.992], [1.926, 3.553, 9.836], [9.332, 8.081, 10.634], [4.71, 5.647, 6.12], [8.407, 3.315, 10.108], [0.608, 2.029, 7.766], [0.932, 1.259, 5.256], [0.864, 0.622, 10.284], [3.703, 7.352, 7.798], [3.676, 5.189, 10.806], [5.804, 9.42, 7.06], [5.401, 2.239, 12.751], [9.779, 6.243, 16.44], [8.168, 1.87, 6.61], [0.04, 1.439, 9.191], [9.794, 10.191, 6.487], [0.969, 10.057, 13.18], [5.619, 0.504, 10.699], [4.244, 7.189, 12.972], [0.265, 6.257, 5.367], [1.03, 7.616, 7.44], [5.348, 8.243, 5.992], [2.071, 10.156, 6.909], [5.714, 8.797, 8.564], [7.937, 3.423, 6.984], [10.046, 2.846, 10.145], [8.584, 0.428, 7.234], [4.114, 0.976, 10.329], [3.554, 3.959, 9.826], [0.942, 3.579, 11.123], [6.418, 3.913, 6.807], [10.377, 4.962, 6.274], [2.784, 7.264, 5.382], [4.611, 7.599, 10.472], [0.98, 4.894, 12.044], [1.026, 2.388, 12.207], [2.64, 1.223, 13.72], [0.256, 6.779, 8.604], [6.421, 1.412, 11.801], [8.491, 4.635, 10.959], [2.973, 2.084, 6.686], [9.454, 7.613, 9.115], [0.846, 8.879, 5.04], [4.661, 7.349, 20.345], [8.918, 4.305, 6.029], [0.164, 8.619, 12.958], [3.503, 0.349, 23.896], [10.123, 7.347, 22.433], [5.989, 2.098, 22.132], [8.93, 5.587, 19.763], [5.987, 5.597, 22.14], [1.753, 9.657, 19.412], [9.925, 0.497, 15.19], [9.955, 7.58, 20.164], [6.569, 2.289, 18.849], [3.227, 6.686, 15.555], [0.738, 9.095, 22.14], [4.447, 3.43, 17.553], [0.736, 5.598, 22.146], [6.077, 2.312, 16.831], [4.647, 8.88, 18.005], [2.21, 2.098, 23.524], [1.44, 0.456, 15.309], [8.752, 3.846, 23.901], [8.713, 2.103, 21.937], [7.185, 3.628, 15.849], [7.476, 0.19, 20.042], [3.466, 2.104, 21.94], [2.907, 9.784, 15.812], [10.123, 3.847, 22.43], [8.37, 1.953, 19.832], [8.179, 6.364, 16.092], [4.756, 10.021, 16.425], [4.575, 2.066, 19.512], [5.988, 9.096, 22.137], [0.589, 10.168, 17.294], [4.556, 1.008, 17.793], [3.464, 9.095, 21.944], [3.501, 3.847, 23.899], [8.71, 5.596, 21.944], [2.209, 5.596, 23.529], [0.435, 8.187, 18.272], [4.819, 6.026, 17.862], [8.162, 8.865, 19.976], [2.209, 9.096, 23.528], [8.938, 0.136, 16.802], [8.752, 0.35, 23.891], [8.75, 7.347, 23.903], [7.458, 9.096, 23.525], [7.288, 7.096, 19.948], [10.126, 0.348, 22.424], [6.311, 3.846, 23.95], [3.46, 5.596, 21.943], [7.46, 2.098, 23.521], [3.5, 7.346, 23.898], [4.876, 0.348, 22.426], [6.313, 0.349, 23.95], [1.06, 3.846, 23.956], [5.692, 5.707, 19.598], [7.458, 5.596, 23.528], [9.966, 6.09, 18.079], [0.898, 0.906, 18.862], [1.063, 0.348, 23.951], [1.06, 7.349, 23.96], [6.31, 7.348, 23.953], [8.953, 9.036, 18.129], [10.082, 0.588, 20.296], [9.642, 3.756, 20.257], [4.872, 3.847, 22.425], [8.712, 9.093, 21.942], [4.899, 3.955, 20.294], [9.44, 1.615, 18.078], [0.738, 2.099, 22.137], [4.873, 7.345, 22.427], [6.974, 0.476, 16.529], [3.678, 8.969, 19.688], [7.359, 4.766, 19.017], [4.551, 0.232, 20.317], [4.828, 1.59, 15.318], [5.508, 8.566, 15.202], [1.611, 5.247, 14.428], [0.281, 8.46, 11.308], [1.667, 0.764, 12.022], [0.117, 7.646, 16.334], [8.127, 5.114, 13.523], [2.291, 6.702, 11.466], [4.046, 2.328, 13.93], [2.421, 2.36, 18.97], [1.743, 2.109, 16.414], [2.187, 4.818, 17.064], [3.289, 3.858, 14.172], [7.348, 0.422, 12.708], [3.214, 6.267, 17.324], [1.038, 7.361, 13.462], [2.741, 3.163, 17.367], [5.724, 5.699, 14.77], [1.278, 6.468, 9.739], [4.753, 7.125, 14.732], [10.368, 5.073, 15.525], [9.077, 8.928, 13.333], [7.352, 5.177, 15.113]]}, "structure_after_r2SCAN": {"cell_angstrom": [10.5, 10.5, 29.0], "elements": "Si Si O O Si O O Si O Si Si Si O O O O Si Si O O O O Si O O O O O Si O Si O O O O O Si O Si O Si O O O O O O O O O Si O Si Si Si Si O Si O O O O O Si Si O O O O O O Si O Hf O Hf O O O O O O O O O Hf O Hf Hf O O O O O O Hf Hf O Hf Hf O O O O O O Hf Hf O Hf Hf Hf O O Hf O Hf O O Hf O Hf O O Hf Hf O Hf O O O O O O Hf O O O O Hf O Hf O O O O Gd O Ge O O Gd Ge O O O O O Ge O Ge O O Ge O O Ge", "tags": "01100001000110100010110101011010010101101011100000010111000111101101010122212111112121121221121211112112222111212221222222221211222111221122111111111111111111111111111", "positions_angstrom": [[4.136, 7.156, 6.239], [7.82, 9.47, 12.374], [7.446, 2.352, 10.862], [8.192, 3.64, 8.557], [0.783, 10.255, 5.891], [3.46, 0.611, 8.923], [5.888, 6.121, 8.458], [5.493, 7.37, 11.856], [10.328, 5.417, 7.836], [1.398, 2.364, 6.384], [1.23, 7.497, 5.81], [7.942, 5.729, 12.012], [8.371, 9.406, 10.828], [1.045, 3.868, 5.96], [4.12, 2.594, 10.427], [9.166, 0.664, 8.756], [3.33, 0.616, 7.316], [4.938, 7.411, 8.854], [6.382, 6.04, 11.686], [4.761, 0.127, 6.776], [6.493, 8.524, 12.387], [2.368, 7.474, 18.349], [5.347, 4.935, 7.436], [3.214, 0.202, 11.426], [4.253, 4.158, 8.345], [8.821, 7.006, 11.611], [7.31, 9.97, 6.992], [1.909, 3.61, 9.808], [9.362, 8.15, 10.614], [4.71, 5.647, 6.12], [8.424, 3.354, 10.109], [0.608, 2.029, 7.766], [0.932, 1.259, 5.256], [0.878, 0.658, 10.291], [3.703, 7.352, 7.798], [3.692, 5.219, 10.782], [5.804, 9.42, 7.06], [5.421, 2.319, 12.712], [9.83, 6.372, 16.412], [8.168, 1.87, 6.61], [0.037, 1.453, 9.199], [9.794, 10.191, 6.487], [0.994, 10.125, 13.182], [5.633, 0.559, 10.682], [4.288, 7.274, 12.973], [0.265, 6.257, 5.367], [1.03, 7.616, 7.44], [5.348, 8.243, 5.992], [2.071, 10.156, 6.909], [5.714, 8.797, 8.564], [7.937, 3.423, 6.984], [10.05, 2.872, 10.128], [8.584, 0.428, 7.234], [4.112, 0.986, 10.33], [3.54, 3.98, 9.819], [0.941, 3.638, 11.111], [6.418, 3.913, 6.807], [10.377, 4.962, 6.274], [2.784, 7.264, 5.382], [4.627, 7.62, 10.465], [0.977, 4.954, 12.023], [1.028, 2.443, 12.182], [2.675, 1.32, 13.682], [0.256, 6.779, 8.604], [6.434, 1.466, 11.792], [8.518, 4.679, 10.947], [2.973, 2.084, 6.686], [9.48, 7.663, 9.096], [0.846, 8.879, 5.04], [4.704, 7.502, 20.277], [8.918, 4.305, 6.029], [0.186, 8.695, 12.955], [3.535, 0.496, 23.814], [10.155, 7.494, 22.351], [6.021, 2.245, 22.051], [8.965, 5.736, 19.714], [6.018, 5.744, 22.058], [1.799, 9.806, 19.337], [9.966, 0.613, 15.147], [10.002, 7.738, 20.101], [6.633, 2.454, 18.812], [3.295, 6.841, 15.548], [0.769, 9.243, 22.058], [4.514, 3.566, 17.497], [0.767, 5.745, 22.064], [6.144, 2.45, 16.808], [4.67, 9.038, 17.964], [2.242, 2.245, 23.443], [1.476, 0.562, 15.289], [8.783, 3.993, 23.819], [8.744, 2.25, 21.855], [7.253, 3.772, 15.845], [7.554, 0.331, 19.938], [3.497, 2.252, 21.859], [2.973, 9.941, 15.792], [10.154, 3.994, 22.348], [8.433, 2.097, 19.761], [8.241, 6.552, 16.036], [4.817, 10.175, 16.401], [4.646, 2.213, 19.473], [6.019, 9.244, 22.055], [0.634, 10.301, 17.234], [4.645, 1.163, 17.754], [3.495, 9.242, 21.862], [3.533, 3.994, 23.817], [8.741, 5.743, 21.862], [2.241, 5.743, 23.447], [0.492, 8.321, 18.222], [4.888, 6.165, 17.836], [8.224, 9.008, 19.904], [2.24, 9.243, 23.446], [8.987, 0.266, 16.763], [8.783, 0.497, 23.809], [8.782, 7.494, 23.821], [7.49, 9.243, 23.443], [7.339, 7.256, 19.906], [10.158, 0.495, 22.342], [6.342, 3.993, 23.868], [3.492, 5.743, 21.861], [7.492, 2.245, 23.439], [3.532, 7.493, 23.816], [4.907, 0.495, 22.344], [6.344, 0.496, 23.868], [1.092, 3.993, 23.874], [5.751, 5.861, 19.58], [7.49, 5.743, 23.446], [10.004, 6.247, 18.045], [0.947, 1.043, 18.797], [1.094, 0.495, 23.869], [1.092, 7.496, 23.878], [6.342, 7.495, 23.871], [9.022, 9.155, 18.053], [10.14, 0.733, 20.224], [9.669, 3.904, 20.179], [4.904, 3.994, 22.343], [8.744, 9.24, 21.86], [4.95, 4.101, 20.231], [9.508, 1.749, 18.014], [0.77, 2.246, 22.055], [4.904, 7.492, 22.345], [7.031, 0.626, 16.506], [3.711, 9.117, 19.648], [7.401, 4.941, 18.953], [4.587, 0.376, 20.247], [4.899, 1.717, 15.286], [5.574, 8.736, 15.158], [1.655, 5.365, 14.484], [0.306, 8.53, 11.298], [1.702, 0.829, 12.034], [0.23, 7.736, 16.284], [8.17, 5.22, 13.506], [2.304, 6.764, 11.478], [4.082, 2.43, 13.912], [2.474, 2.481, 18.916], [1.815, 2.228, 16.353], [2.257, 4.95, 17.005], [3.34, 3.969, 14.126], [7.357, 0.478, 12.7], [3.283, 6.41, 17.311], [1.051, 7.435, 13.46], [2.809, 3.287, 17.319], [5.793, 5.849, 14.754], [1.273, 6.472, 9.737], [4.823, 7.276, 14.728], [10.359, 5.145, 15.533], [9.097, 8.99, 13.312], [7.417, 5.317, 15.106]]}, "run_times": ["melt and quench of 2 cells with the learned potential PET-MAD, 64 runs (167 atoms): 2,115 to 6,260 s each on 4 vCPUs (AMD EPYC, Intel Xeon).", "r²SCAN relaxation in VASP, 127 runs (167 atoms): 898 to 16,058 s each on 16 vCPUs (AMD EPYC, Intel Xeon).", "HSE06 single point in VASP, 4 runs (167 atoms): 1,691 to 2,529 s each on 16 vCPUs (AMD EPYC).", "r²SCAN relaxation in VASP, with no result as it passed its time limit: 24,004 s on 16 vCPUs (AMD EPYC)."]}